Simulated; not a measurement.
{"formula": "Hf4Ir7Ge6", "space_group": "Im-3m", "property": "optical response and colour of a metal", "method": {"name": "r²SCAN", "program": "dft", "known_error": "In our tests on 21 metals, its reflectance near 633 nm missed the measured one by 4 percentage points in the median, but by 19 to 28 in copper, TiN and AuAl₂, and in an earlier test by 38 in VN."}, "notes": ["The spectrum is that of independent particles, without local fields or spin–orbit coupling. The free electrons' damping isn't calculated, but taken as 0.1 eV. The transitions between bands are smeared by 0.1 eV, and their lifetimes, which would smooth peaks and dips, are left out.", "A reflectance is a flat surface's at normal incidence, and the colour is that of its mirror reflection in daylight. They and ε are means over polarisations. The film is free-standing and has that mean ε, and the sunlight is AM1.5G. The sphere is far smaller than the wavelength, and a value for a range is a mean over photon energy.", "The lowest plasmon is taken as the first energy at which ε₁ rises through zero with an ε₂ under 2, or under 5 if that zero is sharp. The strongest peak of energy loss can lie far higher. Over 8 eV ε₁ often grazes zero, so the plasmon can be many eV wide, and another zero could have counted. Its energy hasn't been tested against measurement."], "values": {"unscreened_plasma_energy_of_free_electrons_eV": 2.44, "lowest_plasmon_eV": 21.09, "interband_onset_eV": null, "reflectance_percent": {"450 nm": 54, "550 nm": 48, "633 nm": 47, "650 nm": 47}, "permittivity_at_633_nm": {"ε1": 20, "ε2": 16}, "interband_ε2": {"0.5 eV": 0.11, "0.75 eV": 1.4, "1 eV": 3.8, "1.25 eV": 14, "1.5 eV": 19, "2 eV": 16, "3 eV": 21, "5 eV": 13}, "colour_CIELAB": {"L*": 76, "a*": -2, "b*": -4, "C*": 5}, "sunlight_absorbed_by_an_opaque_piece_percent": 52, "daylight_through_a_10_nm_film_percent": 20, "absorption_of_a_small_sphere_in_water_um2_per_um3": {"400 to 700 nm": 6.6, "700 to 1350 nm": 2.1}, "mean_interband_ε2_from_800_to_2500_nm": 8.1}, "structure": {"cell": {"a": 8.154}, "sites": [["Hf", "8c", 0.25, 0.25, 0.25], ["Ir", "2a", 0, 0, 0], ["Ir", "12d", 0.25, 0, 0.5], ["Ge", "12e", 0.3137, 0, 0]], "relaxed_in": "r²SCAN", "starting_structure": "a calculated one from the Alexandria database"}, "ground_state": {"method": "r²SCAN", "program": "dft", "energy_above_hull_meV_per_atom": 0, "magnetic_order": "none"}, "notes_on_the_results": {"notes": ["The mean ε₁ first rises through zero at 0.48 eV, but with an ε₂ of 5.3 that is too damped to count as a plasmon. The lowest zero that is sharp, or has little loss, is the plasmon at 21.09 eV.", "Up to 8 eV, the mean ε₂ of the transitions between bands has local peaks of 22 at 1.4 eV and 30 at 2.6 eV. It is already over 1 at 0.3 eV, the lowest energy that is looked at, so no onset is given. But it falls under 1 higher up. Counting only energies below 5 eV, it stays there longest from 0.33 eV, and that stretch ends at 0.71 eV. A clear window, in which it stays under 1 just above the plasmon, is looked for only where the plasmon lies under 5 eV.", "Between 0.5 and 5 eV, a small sphere of it in water absorbs with its most prominent peak at 1.56 eV, where its cross-section for each volume is 3.9 μm² per μm³ and ε is 17 + 17i. By 5 eV that cross-section has risen further, to 40. The sphere's plasmon needs ε₁ near −3.5 and a small ε₂."]}, "run_times": {"this_property": ["r²SCAN single point with independent-particle optics (17 atoms, 6×6×6 k-mesh, 293 bands, k·p interpolation between the k-points): 94 s on 4 vCPUs (AMD EPYC)."]}}